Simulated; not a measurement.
{"formula": "Ti4NbCo3", "space_group": "Pmmm", "property": "magnetic moments under pressure", "method": {"name": "r²SCAN, from cells of slightly less and more volume with the shape and atoms relaxed, at 0 K", "program": "dft", "known_error": "In our tests of r²SCAN on three strongly magnetic metals, the net moment's fall with pressure was within 12% of the measured one in two of them, but three times too small in YFe₂, and in 29 crystals whose d ln m/d ln V was 1 or more, another meta-GGA found no magnetic order in half, and typically differed by a factor of two in the rest."}, "notes": ["The remaining notes are on the crystal's structure and ground state.", "r²SCAN puts the magnetic metals Cr, Fe and Co too low in energy beside many of their compounds, so one that has been made can seem unstable, most of all where that element is among its competing phases.", "r²SCAN can give a metal moments that are too large, or that the real one lacks, and can choose the wrong order."], "values": {"log_moment_slope_with_log_volume": 2.8, "hydrostatic_bulk_modulus_GPa": 142}, "structure": {"cell": {"a": 3.022, "b": 4.308, "c": 8.757}, "sites": [["Ti", "1a", 0, 0, 0], ["Ti", "1c", 0, 0, 0.5], ["Ti", "2r", 0, 0.5, 0.2643], ["Nb", "1f", 0.5, 0.5, 0], ["Co", "1h", 0.5, 0.5, 0.5], ["Co", "2s", 0.5, 0, 0.2615]], "relaxed_in": "r²SCAN", "starting_structure": "a calculated one from the Alexandria database"}, "ground_state": {"method": "r²SCAN", "program": "dft", "energy_above_hull_meV_per_atom": 84, "magnetic_order": "ferromagnetic"}, "notes_on_the_results": {"notes": ["With 2% less and more volume (steps of 0.02 in ln V), and the shape and atoms relaxed, in the same magnetic order, the pressure changes by +2.97 and −2.73 GPa, which is a bulk modulus of 142 GPa. Each 1% of volume changes a by 0.30%, b by 0.36% and c by 0.34%.", "The integral of the spin density's size, which is 0.79 μB per atom, changes by −5.59% when squeezed and by +5.61% when stretched, so d ln m/d ln V is 2.80. The net moment changes by +0.019 and −0.025 μB per formula unit."]}, "run_times": {"this_property": ["r²SCAN relaxation in a fixed cell, 6 runs (8 atoms, 792 k-points, spin-polarised): from 21 s (1 step) to 55 s (3 steps) on 16 vCPUs (Intel Xeon), summing to 4.4 min."]}}